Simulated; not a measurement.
{"formula": "Cs2LiYBr6", "space_group": "Fm-3m", "property": "refractive index and optical absorption", "method": {"name": "r²SCAN+rVV10 by independent particles, moved to HSE06's gap, without excitons, local fields, phonons or spin–orbit coupling", "program": "dft", "known_error": "In our tests on 54 crystals with direct gaps over 1.2 eV, it missed the refractive index measured below the gap by 3% on average, while Abbe numbers were about a quarter too high, and absorption near the edge was often only half the measured."}, "notes": ["The onsets rest on HSE06's gap, which is too narrow in such halides, and leave out excitons, which lower a real edge and so take back part of that error. In our tests on five, that gap lay from 1.5 eV under the measured edge of absorption to 0.3 above it.", "The remaining notes are on the crystal's structure and ground state.", "The gap of a halide in r²SCAN+rVV10 is typically 25 to 35% too narrow, by our tests."], "caution": "Some of these results are doubtful; see the notes after them.", "structure": {"cell": {"a": 10.962}, "sites": [["Cs", "8c", 0.25, 0.25, 0.25], ["Li", "4a", 0, 0, 0], ["Y", "4b", 0.5, 0.5, 0.5], ["Br", "24e", 0.2472, 0, 0]], "relaxed_in": "r²SCAN+rVV10", "starting_structure": "a calculated one from the Materials Project"}, "values": {"refractive_index_at_long_wavelengths": 1.8, "electronic_permittivity": 3.25, "refractive_index_at_589_nm": 1.84, "abbe_number": 32, "onset_of_direct_absorption_at_1_per_μm_eV": 5.44, "onset_above_band_gap_eV": 0.16, "onset_of_direct_absorption_at_10_per_μm_eV": 5.64, "direct_absorption_at_589_nm_per_μm": 0, "efficiency_of_an_ideal_solar_cell_0.5_μm_thick_by_direct_absorption_percent": 0.0}, "ground_state": {"method": "r²SCAN+rVV10", "program": "dft", "energy_above_hull_meV_per_atom": 0, "magnetic_order": "none"}, "notes_on_the_results": {"notes": ["Every transition is moved up by 0.75 eV, which makes the least direct gap 5.28 eV, as in HSE06. That is also its band gap.", "The transition across r²SCAN+rVV10's least direct gap, at Γ, is forbidden or nearly so: its Kane energy 2|p|²/m is under 0.01 eV. The first transition at that point whose mean Kane energy is 1 eV or more lies 0.27 eV higher.", "Up to 12 eV, the mean ε₂, smoothed by 0.1 eV, has peaks of 4.3 at 6.0 eV and 5.8 at 8.3 eV.", "Spin–orbit coupling, which is left out, narrows the least direct gap by 0.12 eV, and may move the onsets by as much."]}, "run_times": {"this_property": ["HSE06 single point with band energies (10 atoms, 16 k-points, bands at 2 k-points): 9 s on 16 vCPUs (Intel Xeon).", "r²SCAN+rVV10 single point with independent-particle optics (10 atoms, 4×4×4 k-mesh, 99 bands, k·p interpolation between the k-points): 35 s on 4 vCPUs (Intel Xeon).", "r²SCAN+rVV10 single point with independent-particle optics (10 atoms, 4×4×4 k-mesh, 1 k-point for the optics, 36 empty bands): 19 s on 4 vCPUs (Intel Xeon).", "Together these used 6.0 vCPU-minutes."]}}